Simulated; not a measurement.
{"formula": "SrAu2F12", "space_group": "P-4m2", "property": "band gap", "method": {"name": "HSE06, without phonons or spin–orbit coupling, but for the values that name the coupling", "program": "dft", "known_error": "In our one test on a compound with trivalent Cu, Ag or Au, the mixed-valent AgO, HSE06's gap was a few tenths of an eV narrower than the measured one, though it often overstates other metals' gaps between d levels."}, "notes": ["If this gap lies between the filled and the empty d levels of Au, excitations within that shell can absorb light far below it.", "The change that spin–orbit coupling makes to the gap is from HSE06 made self-consistent with it."], "values": {"band_gap_eV": 3.9, "gap_type": "direct", "valence_top_at": "M", "conduction_bottom_at": "M", "least_direct_gap_eV": 3.9, "band_gap_with_spin_orbit_eV": 3.8, "gap_type_with_spin_orbit": "indirect", "least_direct_gap_with_spin_orbit_eV": 3.9}, "structure": {"cell": {"a": 6.08, "c": 6.505}, "sites": [["Sr", "1a", 0, 0, 0], ["Au", "2g", 0, 0.5, 0.2587], ["F", "2g", 0, 0.5, 0.549], ["F", "2g", 0, 0.5, 0.9637], ["F", "8l", 0.2087, 0.2647, 0.2491]], "relaxed_in": "r²SCAN+rVV10", "starting_structure": "a guess, made by putting other elements into another crystal's structure, and relaxing or resizing it with learned potentials"}, "ground_state": {"method": "r²SCAN+rVV10", "program": "dft", "energy_above_hull_meV_per_atom": 0, "band_gap_eV": 2.28, "band_gap_with_spin_orbit_eV": 2.18, "magnetic_order": "none"}, "notes_on_the_results": {"notes": ["In hindsight, the test on AgO probably shows no error of HSE06's."]}, "run_times": {"this_property": ["HSE06 single point with band energies, 2 runs (15 atoms): 18 s (3×3×3 k-mesh, bands at 1 k-point) and 38 s (54 k-points, bands at 6 k-points) on 16 vCPUs (AMD EPYC).", "HSE06+SOC single point with band energies (15 atoms, 3×3×3 k-mesh, bands at 1 k-point): 2.4 min on 16 vCPUs (AMD EPYC).", "Together these used 53 vCPU-minutes."]}}